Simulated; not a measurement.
{"formula": "Ba2Ga3Al5", "space_group": "P-4m2", "property": "orbital make-up of the electronic states", "method": {"name": "r²SCAN, with Löwdin's projections of the states", "program": "our DFT code", "known_error": "In our tests on 61 crystals, our DFT code and VASP agreed within 0.05 eV on a centre and 1 point on a share nine times in ten, but another choice of orbitals often changes a share by 10 to 60% of itself, and typically moves a centre by 0.1 eV, or by 0.3 for an early metal's d and 0.7 for a metal's p."}, "notes": ["Our DFT code projects the states on free atoms' orbitals, made orthogonal by Löwdin's method, and our own script averages over energy, so counts and shares are approximate.", "A shell's centre is the mean energy of the middle 80% of its filled states, over all its element's atoms, and its marks are the means around their 10% and 90% points. Its count includes its share of the bonds, so a formally empty shell has one too.", "Energies are from the Fermi level, and states are counted down to −17 eV. A shell may have gaps between its marks, so its centre is a mean and needn't be a level. Weight in a distant band can pull a mark far out, and the centre too.", "Densities of states are of both spins, and are converged to about 5%, except beside narrow peaks and in dips. Those at the Fermi level are averaged over about 0.1 eV, so beside a steep edge they take in its tail.", "The rest of the states lies in shells that aren't named, such as most elements' outer s, or in no orbital, as between the atoms. Most metals' empty p shells aren't projected on, so their neighbours' counts and shares take in part of that weight.", "The empty d shell of Ba is projected on for the shares, and not for the counts.", "The d shell of Ba is wide enough to take in part of the neighbours' states, so its weight at the Fermi level can be too high.", "These states are calculated without spin–orbit coupling, which would split Ba 5p."], "values": {"filled_shells": {"Ba 5p": {"electrons_per_atom": 5.9, "centre_eV": -13.69, "lower_mark_eV": -13.9, "upper_mark_eV": -12.3}, "Ga 4s": {"electrons_per_atom": 1.1, "centre_eV": -6.57, "lower_mark_eV": -9.2, "upper_mark_eV": -2.8}, "Ga 4p": {"electrons_per_atom": 2.4, "centre_eV": -3.08, "lower_mark_eV": -8.1, "upper_mark_eV": -0.8}, "Al 3p": {"electrons_per_atom": 2.3, "centre_eV": -3.1, "lower_mark_eV": -7.9, "upper_mark_eV": -0.8}}, "states_at_the_fermi_level_per_eV_per_atom": 0.22, "mean_states_per_eV_per_atom_in_ranges_from_the_fermi_level": {"−1.5 to 0 eV": 0.36, "−0.3 to 0 eV": 0.22, "0 to 0.3 eV": 0.23, "0 to 1.5 eV": 0.39}, "shares_at_the_fermi_level_percent": {"Al 3p": 37, "Ga 4p": 25, "Ba 5d": 17, "Ga 4s": 5, "the rest": 16}, "states_at_the_fermi_level_per_eV_per_atom_of_its_element": {"Ba 5d": 0.18, "Ga 4s": 0.038, "Ga 4p": 0.18, "Al 3p": 0.17}}, "structure": {"cell": {"a": 4.548, "c": 11.107}, "sites": [["Ba", "2g", 0, 0.5, 0.2452], ["Ga", "1a", 0, 0, 0], ["Ga", "2g", 0, 0.5, 0.8718], ["Al", "1b", 0.5, 0.5, 0], ["Al", "1c", 0.5, 0.5, 0.5], ["Al", "1d", 0, 0, 0.5], ["Al", "2g", 0, 0.5, 0.6336]], "relaxed_in": "r²SCAN", "starting_structure": "a calculated one from the Alexandria database"}, "ground_state": {"method": "r²SCAN", "program": "our DFT code", "energy_above_hull_meV_per_atom": 24, "magnetic_order": "none"}, "notes_on_the_results": {"notes": ["Within 1.5 eV of the Fermi level the density of states, per eV and atom and averaged over about 0.1 eV, is highest (0.58) at the lower end of that range. Within 1.5 eV of the Fermi level it is lowest (0.20) at −0.05 eV.", "The remaining notes are on the crystal's structure and ground state.", "Another structure of this formula, one from Alexandria in space group Ibam, lies 17 meV per atom below the crystal."]}, "run_times": {"this_property": ["Our DFT code, r²SCAN single point with density of states, 2 runs (10 atoms, 256 k-points, 1,350-point k-mesh for the density of states): 26 to 27 s each on 16 vCPUs (AMD EPYC).", "Of these, the runs added for the analysis of the shells (methods run: r²SCAN) used 7.2 vCPU-minutes.", "Of these, the runs added for the analysis of the Fermi level (methods run: r²SCAN) used 6.9 vCPU-minutes.", "A calculation may also rest on runs that weren't added for it."]}}